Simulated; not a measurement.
{"formula": "Pb2CdSnCl8", "space_group": "P2/m", "property": "orbital make-up of the electronic states", "method": {"name": "r²SCAN+rVV10, with Löwdin's projections of the states", "program": "our DFT code", "known_error": "In our tests on 61 crystals, our DFT code and VASP agreed within 0.05 eV on a centre and 1 point on a share nine times in ten, but another choice of orbitals often changes a share by 10 to 60% of itself, and typically moves a centre by 0.1 eV, or by 0.3 for an early metal's d and 0.7 for a metal's p."}, "notes": ["Our DFT code projects the states on free atoms' orbitals, made orthogonal by Löwdin's method, and our own script averages over energy, so counts and shares are approximate.", "A shell's centre is the mean energy of the middle 80% of its filled states, over all its element's atoms, and its marks are the means around their 10% and 90% points. Its count includes its share of the bonds, so a formally empty shell has one too.", "In our tests against measurement (in arXiv:1505.05245 and arXiv:2007.11150), r²SCAN put the d states of Zn and Cd 1.6 to 3.2 eV too high.", "Energies are from the valence-band top, and states are counted down to −17 eV. A shell may have gaps between its marks, so its centre is a mean and needn't be a level. Weight in a distant band can pull a mark far out, and the centre too.", "The shares of the highest filled and the lowest empty state are means over any states that are degenerate with them. Those within 0.3 eV can differ, since a flatter band nearby can outweigh that state.", "The rest of the states lies in shells that aren't named, such as most elements' outer s, or in no orbital, as between the atoms. Most metals' empty p shells aren't projected on, so their neighbours' counts and shares take in part of that weight.", "These states are calculated without spin–orbit coupling, which would split Pb 6p and Sn 5p.", "The remaining notes are on the crystal's structure and ground state.", "Without spin–orbit coupling, the gap in r²SCAN+rVV10 of a halide of Tl or Pb is typically about 10% too narrow.", "With spin–orbit coupling a gap in r²SCAN+rVV10 is usually too narrow, so it needn't be nearer the real one than the gap without."], "structure": {"cell": {"a": 6.349, "b": 8.446, "c": 6.558, "beta": 89.97}, "sites": [["Pb", "2i", 0, 0.2418, 0], ["Cd", "1g", 0.5, 0, 0.5], ["Sn", "1h", 0.5, 0.5, 0.5], ["Cl", "2m", 0.2707, 0, 0.835], ["Cl", "2n", 0.2529, 0.5, 0.8543], ["Cl", "4o", 0.2628, 0.2335, 0.3602]], "relaxed_in": "r²SCAN+rVV10", "starting_structure": "a calculated one from the Alexandria database"}, "values": {"filled_shells": {"Pb 6s": {"electrons_per_atom": 2.0, "centre_eV": -6.53, "lower_mark_eV": -8.5, "upper_mark_eV": -1.0}, "Pb 6p": {"electrons_per_atom": 1.2, "centre_eV": null, "lower_mark_eV": null, "upper_mark_eV": -2.4}, "Cd 4d": {"electrons_per_atom": 10.0, "centre_eV": -7.72, "lower_mark_eV": -7.9, "upper_mark_eV": -7.2}, "Sn 5s": {"electrons_per_atom": 2.0, "centre_eV": -4.5, "lower_mark_eV": -7.5, "upper_mark_eV": -0.3}, "Sn 5p": {"electrons_per_atom": 1.3, "centre_eV": null, "lower_mark_eV": null, "upper_mark_eV": -2.5}, "Cl 3p": {"electrons_per_atom": 5.5, "centre_eV": -2.55, "lower_mark_eV": -4.4, "upper_mark_eV": -1.3}}, "shares_within_0.3_eV_of_the_valence_band_top_percent": {"Cl 3p": 63, "Sn 5s": 29, "Pb 6s": 4, "Pb 6p": 1, "the rest": 2}, "shares_within_0.3_eV_of_the_conduction_band_bottom_percent": {"Pb 6p": 39, "Cl 3p": 12, "Sn 5p": 10, "the rest": 39}, "shares_of_the_highest_filled_state_percent": {"Cl 3p": 64, "Sn 5s": 27, "Pb 6s": 7, "Pb 6p": 1, "the rest": 1}, "shares_of_the_lowest_empty_state_percent": {"Pb 6p": 43, "Sn 5p": 10, "Cl 3p": 8, "the rest": 38}}, "ground_state": {"method": "r²SCAN+rVV10", "program": "our DFT code", "energy_above_hull_meV_per_atom": 68, "magnetic_order": "none"}, "notes_on_the_results": {"notes": ["Part of Pb 6p lies far down, among the s bands, which pull its lower mark down to −14.9 eV, and can pull its centre too, which comes out at −5.23 eV, so neither is given as a value.", "Part of Sn 5p lies far down, among the s bands, which pull its lower mark down to −14.9 eV, and can pull its centre too, which comes out at −5.12 eV, so neither is given as a value."]}, "run_times": {"this_property": ["Our DFT code, r²SCAN+rVV10 single point with density of states (12 atoms, 48 k-points, 567-point k-mesh for the density of states): 24 s on 16 vCPUs (Intel Xeon)."]}}